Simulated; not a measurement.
{"formula": "AgNpBr4", "space_group": "P2/m", "property": "band gap", "method": {"name": "HSE06, without phonons or spin–orbit coupling", "program": "dft", "known_error": "We have no test on such magnets, and in our tests on four magnetic dioxides of actinides HSE06 missed the measured gap by 0.3 eV on average."}, "notes": ["The least direct gap is taken within one spin.", "Spin–orbit coupling, which is left out, splits a partly filled f shell, and may change this gap markedly.", "Coordinates of k are in the reciprocal axes of the conventional cell.", "The remaining notes are on the crystal's structure and ground state.", "A partly filled 5f shell has several states in r²SCAN, and a calculation can end in one that is up to 0.1 eV per atom above the lowest, with another gap and another ranking of the magnetic orders.", "The ground state's moments on neptunium are the spins alone, without the orbital moments that spin–orbit coupling brings. The real moments on neptunium, and their order, may be quite different, or they may vanish.", "r²SCAN puts the filled 5f levels of neptunium too high and the empty ones too low, so the real gap may be much wider than r²SCAN's, as it was by 1.5 to 2 eV in our tests of three dioxides.", "r²SCAN+rVV10 can choose the wrong magnetic order, or give one to a crystal that really has none."], "caution": "The crystal's structure or ground state is in some doubt; see the notes after the results.", "values": {"band_gap_eV": 2.97, "gap_type": "indirect", "valence_top_at": "zone-boundary point k = (0.5, 0, −0.5)", "conduction_bottom_at": "Γ", "least_direct_gap_eV": 3.02, "least_direct_gap_at": "Γ", "band_gap_with_spin_orbit_eV": null}, "structure": {"cell": {"a": 6.401, "b": 4.271, "c": 6.856, "beta": 94.47}, "sites": [["Ag", "1a", 0, 0, 0], ["Np", "1f", 0, 0.5, 0.5], ["Br", "2m", 0.2674, 0, 0.6677], ["Br", "2n", 0.2493, 0.5, 0.1698]], "relaxed_in": "r²SCAN+rVV10", "starting_structure": "a calculated one from the Alexandria database"}, "ground_state": {"method": "r²SCAN+rVV10", "program": "dft", "energy_above_hull_meV_per_atom": 74, "band_gap_eV": 1.64, "band_gap_with_spin_orbit_eV": 1.54, "magnetic_order": "ferromagnetic", "kind_of_order_is_decided_in_this_method": false}, "notes_on_the_results": {"notes": ["Both edges belong to the majority spin.", "HSE06 with spin–orbit coupling isn't set up here for magnets. The change that the coupling makes in r²SCAN+rVV10 would leave a gap of 2.87 eV, but what it does to this partly filled shell there needn't hold in HSE06.", "The remaining notes are on the crystal's structure and ground state.", "The magnetic order is undecided, since the lowest states are too close to rank with confidence.", "The gap depends on the order: in r²SCAN+rVV10 and on the same k-points, another state, with opposed spins and no net moment, has a gap that is 0.24 eV wider.", "The magnetic order is in doubt, since the runs that ranked the orders may have filled the orbitals differently."]}, "run_times": {"this_property": ["HSE06 single point with band energies, 2 runs (6 atoms, 48 k-points, bands at 6 k-points, spin-polarised): 85 s to 4.1 min each on 16 vCPUs.", "PBEsol+U single point, 2 runs (6 atoms, 18 k-points, spin-polarised): 6 to 63 s each on 4 vCPUs (Intel Xeon).", "PBEsol+U search for the lowest filling of the orbitals (6 atoms, 18 k-points, spin-polarised, light settings): 61 s on 4 vCPUs (Intel Xeon).", "Together these used 97 vCPU-minutes."]}}